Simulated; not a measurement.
{"formula": "InAlAs2", "space_group": "P-4m2", "property": "point defect", "of": {"defect": "Gd on In's site"}, "method": {"name": "HSE06 supercell at one k-point, with the atoms held where r²SCAN+rVV10 left them after a search in PBEsol, and corrected for its size, with the 4f electrons of Gd held in the core, as many as Gd³⁺ has", "program": "VASP 6.6.1, with our DFT code for the band gap and the permittivities, and pydefect 0.10.1 for the correction", "known_error": "This sort of defect wasn't checked systematically, but donors' levels deeper than 0.1 eV were 0.3 eV from measured ones on average, and anion vacancies' 0.5 eV; any level at which the 4f shell of Gd gains or loses an electron is missing, and so is any charge that needs one."}, "notes": ["Charges from +2 to −2 were calculated, in a supercell of 48 atoms whose images lie 11.0 Å apart. There, at one mean-value k-point, away from Γ, VASP relaxed 14 defect structures with PBEsol, and then, with r²SCAN+rVV10, the best at each charge that the defect held. A relaxation stops, often at its first step in the second functional, once it is predicted to gain under 4 meV more in the first or 8 meV in the second, and that gain is counted. One that runs out of steps may have up to 50 meV left. The size correction (after Kumagai and Oba) uses a static permittivity of 12.1 to 12.3 by axis.", "VASP then ran HSE06 on one of the defect's structures and on the perfect cell, with the atoms held. Those are the states that were stable in r²SCAN or might become so, and the hybrid hasn't tested any other charge. The valence-band top is the perfect cell's highest level, moved by r²SCAN's step from its k-point to the true top, and the gap of 1.5 eV is HSE06's by our DFT code.", "The 4f electrons of Gd are held in the core, so any band edge, level or trapping that they would bring is left out.", "An electron that might trap itself beside it wasn't sought. Only the nearest neighbours are listed, so longer bonds may be left out.", "The remaining notes are on the crystal's structure and ground state.", "The gap in r²SCAN+rVV10 is typically 20 to 30% too narrow, by our tests."], "caution": "The crystal's structure or ground state is in some doubt; see the notes after the results.", "structure": {"cell": {"a": 4.144, "c": 5.875}, "sites": [["In", "1a", 0, 0, 0], ["Al", "1c", 0.5, 0.5, 0.5], ["As", "2g", 0, 0.5, 0.2714]], "relaxed_in": "r²SCAN+rVV10", "starting_structure": "a calculated one, made by putting other elements into a structure from the Materials Project or the Crystallography Open Database and relaxing it with the learned potential PET-OMat"}, "values": {"host_band_gap_eV": 1.53, "stable_charges": [0], "transition_levels": []}, "ground_state": {"method": "r²SCAN+rVV10", "program": "our DFT code", "energy_above_hull_meV_per_atom": 12, "magnetic_order": "none"}, "notes_on_the_results": {"notes": ["The defect is neutral at every Fermi level, with no level found in the gap. No positive state was found to be stable in the gap. No negative state was found to be stable in the gap.", "Counting from the valence-band top, the study from r²SCAN+rVV10's energies, in the same gap, has no level in the gap.", "At a charge of 0, it has 4 As at 2.76 Å, where In had 4 As at 2.61 Å.", "The remaining notes are on the crystal's structure and ground state.", "Another structure of this formula, one from Alexandria in space group I-42d, lies 12 meV per atom below the crystal."]}, "run_times": {"this_property": ["Our DFT code, r²SCAN single point, 2 runs (4 atoms): 4 s (96 k-points) and 5 s (392 k-points) on 4 vCPUs (AMD EPYC).", "Our DFT code, r²SCAN single point with band energies, 3 runs (4 atoms): from 3 s (96 k-points, bands at 14 k-points) to 5 s (96 k-points, bands at 78 k-points) on 4 vCPUs (AMD EPYC), summing to 12 s.", "Our DFT code, HSE06 single point with band energies (4 atoms, 245 k-points, bands at 4 k-points): 38 s on 16 vCPUs (AMD EPYC).", "Our DFT code, r²SCAN DFPT Γ-point phonons, permittivity and Born charges with their ground state (4 atoms, 216 k-points, 1,000-point k-mesh for the density and further k-points of its own for the field's response): 79 s on 4 vCPUs (Intel Xeon 6975P-C).", "pydefect, finite-size charge corrections, 11 runs: 2 to 3 s each on 4 vCPUs (AMD EPYC), summing to 32 s.", "Its runs, timed or not, include those on the perfect crystal, and the semilocal search for the defect's structures."]}}